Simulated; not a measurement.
{"formula": "YCoAl11", "space_group": "C2/m", "property": "relaxed structure and formation energy", "method": {"name": "r²SCAN", "program": "dft", "known_error": "On alloys and other crystals with few anions or none in our tests, it missed measured formation enthalpies by 0.05 eV per atom and volumes by 1.5% on average. Its competing phases and elements may have used any of our builds. Put on one zero, their energies agreed within 0.13 meV per atom in nine of ten, but about one magnetic run in fifty ended in another state."}, "notes": ["A learned potential took the relaxation's first steps, and DFT finished it. No distortion of lower symmetry was looked for, except any that an order of spins or orbitals brings, so the crystal may be unstable against one.", "The hull is built from a list of measured and predicted phases of these elements, in the same method. Most of those were relaxed by a learned potential and then loosely by DFT, which in a few left the potential's cell as it was.", "In our tests the cohesive energies of 22 transition metals missed by 0.4 eV per atom on average, and a compound carries its elements' errors in proportion.", "The states at the Fermi level are averaged over about 0.1 eV.", "A label such as Al1 counts that element's sites, in the structure's order.", "The formation energy is relative to hcp Y (ferromagnetic in r²SCAN, unlike the real metal; the moments lower that metal by about 40 meV per Y atom), ferromagnetic fcc Co (lower in r²SCAN than its usual form) and fcc Al.", "Our list of phases has no other structure of this formula, so none was compared.", "r²SCAN puts the magnetic metals Cr, Fe and Co too low in energy beside many of their compounds, so one that has been made can seem unstable, most of all where that element is among its competing phases. In our tests, the formation energies of CoSb, Co₂P, Zr₂Co, HfCo₂, FeGe, FeSi and Cr₃Si lay about 0.1 to 0.2 eV per atom above measured ones, but those of Pt's alloys with Cr or Fe (CrPt₃, FePt, FePt₃ and Fe₃Pt) lay about as far below."], "values": {"formation_energy_eV_per_atom": -0.189, "energy_above_hull_meV_per_atom": 74, "cohesive_energy_eV_per_atom": 3.91, "band_gap_eV": 0.0, "states_at_fermi_level_per_eV_per_atom": 0.42, "unenhanced_sommerfeld_coefficient_mJ_per_K2_per_mol_of_atoms": 1.0, "density_g_per_cm3": 3.49, "volume_Å3_per_atom": 16.29, "magnetic_order": "none", "dimensions_of_bonding": 3, "is_polar": false, "nearest_neighbours_Å": {"Co–Al": 2.53, "Al–Al": 2.55, "Y–Al": 3.22}, "neighbours": {"Y": "18 Al at 3.22 to 3.53 Å and 2 Co at 3.59 Å", "Co": "10 Al (4 at 2.53, 2 at 2.55 and 4 at 2.66 Å) and 2 Y at 3.59 Å [icosahedron]", "Al1": "2 Co at 2.55 Å, 8 Al (4 at 2.62 and 4 at 2.68 Å) and 2 Y at 3.53 Å [icosahedron]", "Al2": "10 Al at 2.55 to 2.93 Å and 2 Y at 3.37 Å [icosahedron]", "Al3": "1 Co at 2.53 Å, 9 Al at 2.62 to 3.06 Å and 2 Y at 3.26 and 3.27 Å [distorted icosahedron]", "Al4": "1 Co at 2.66 Å, 12 Al at 2.68 to 3.20 Å and 1 Y at 3.22 Å"}, "lowest_mixture_of_other_formulas": [{"formula": "Co2Al9", "space_group": "P2_1/c", "share_of_atoms": 0.423, "formation_energy_eV_per_atom": -0.283, "structure_is_from": "the Materials Project"}, {"formula": "YAl3", "space_group": "P6_3/mmc", "share_of_atoms": 0.308, "formation_energy_eV_per_atom": -0.468, "structure_is_from": "the Materials Project"}, {"formula": "Al", "share_of_atoms": 0.269}], "energy_above_that_mixture_meV_per_atom": 74}, "structure": {"cell": {"a": 5.105, "b": 12.491, "c": 7.055, "beta": 109.68}, "sites": [["Y", "2a", 0, 0, 0], ["Co", "2d", 0, 0.5, 0.5], ["Al", "2c", 0, 0, 0.5], ["Al", "4e", 0.25, 0.25, 0], ["Al", "8j", 0.1064, 0.3926, 0.2306], ["Al", "8j", 0.1881, 0.1727, 0.3605]], "relaxed_in": "r²SCAN", "before_relaxation": {"source": "a calculated one from the Alexandria database", "space_group": "C2/m", "cell": {"a": 5.125, "b": 12.539, "c": 7.149, "beta": 108.45}, "sites": [["Y", "2a", 0, 0, 0], ["Co", "2d", 0, 0.5, 0.5], ["Al", "2c", 0, 0, 0.5], ["Al", "4e", 0.25, 0.25, 0], ["Al", "8j", 0.1079, 0.3926, 0.2312], ["Al", "8j", 0.1891, 0.1728, 0.361]]}}, "notes_on_the_results": {"notes": ["No lower state came from starting with parallel or opposed spins."]}, "run_times": {"relaxation_and_ground_state": ["The learned potential PET-OMat, first guess at the structure, which DFT may not use (13 atoms): 10 s on 4 vCPUs (AMD EPYC).", "r²SCAN single point, 3 runs (13 atoms): from 10 s (160 k-points, light settings) to 17 s (48 k-points, spin-polarised) on 4 vCPUs (AMD EPYC), summing to 41 s.", "r²SCAN single point, 7 runs: from 7 s (13 atoms, 160 k-points, spin-polarised, light settings) to 21 s (26 atoms, 96 k-points, spin-polarised, light settings) on 16 vCPUs (AMD EPYC), summing to 97 s.", "r²SCAN relaxation, 2 runs (13 atoms): 12 s (192 k-points, 5 steps) and 20 s (450 k-points, 6 steps) on 16 vCPUs (AMD EPYC).", "r²SCAN single point with band energies (13 atoms, 240 k-points, bands at 338 k-points): 12 s on 16 vCPUs (AMD EPYC).", "Together these used 41 vCPU-minutes."]}}